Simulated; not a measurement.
{"formula": "Ni3Rh4", "space_group": "Immm", "property": "magnetic ordering temperature, exchange couplings and magnons", "method": {"name": "r²SCAN linear response, with a classical Monte Carlo", "program": "The DFT code and UppASD 6.0.2"}, "notes": ["The spins are turned slightly, with all the electrons free to relax, and the energy is mapped on E = −Σ J e·e over pairs of unit vectors, so a positive J favours parallel spins.", "The Curie–Weiss temperature is much rougher than an ordering temperature, and can have the wrong sign where couplings compete.", "A coupling's neighbours are the number of such pairs that an atom of its first site has, on average.", "An element's sites are numbered as they come in the structure.", "The remaining notes are on the crystal's structure and ground state.", "r²SCAN can give a metal moments that are too large, or that the real one lacks, and can choose the wrong order."], "caution": "Some of these results are doubtful; see the notes after them.", "values": {"curie_temperature_K": 846, "mean_field_temperature_K": 1170, "curie_weiss_temperature_K": 1110, "model_keeps_the_order": true, "magnon_bandwidth_meV": 1160, "mean_spins_with_what_they_induce_μB": {"Ni1": 0.99, "Ni2": 0.94, "Rh1": 0.71, "Rh2": 0.92}, "chief_couplings": [{"pair": "Ni1–Ni2", "distance_Å": 2.56, "neighbours": 2, "J_meV": 23.9}, {"pair": "Ni2–Rh2", "distance_Å": 2.58, "neighbours": 4, "J_meV": 28.8}, {"pair": "Ni1–Rh2", "distance_Å": 2.61, "neighbours": 8, "J_meV": 24.5}, {"pair": "Rh2–Rh2", "distance_Å": 2.62, "neighbours": 1, "J_meV": 42.0}, {"pair": "Rh2–Rh2", "distance_Å": 2.64, "neighbours": 2, "J_meV": 39.2}, {"pair": "Rh1–Rh1", "distance_Å": 2.62, "neighbours": 4, "J_meV": 19.3}, {"pair": "Rh1–Rh2", "distance_Å": 2.62, "neighbours": 1, "J_meV": 36.2}, {"pair": "Ni2–Rh1", "distance_Å": 2.64, "neighbours": 4, "J_meV": 14.4}]}, "structure": {"cell": {"a": 2.635, "b": 3.674, "c": 18.327}, "sites": [["Ni", "2a", 0, 0, 0], ["Ni", "4i", 0, 0, 0.1396], ["Rh", "4i", 0, 0, 0.2859], ["Rh", "4i", 0, 0, 0.4286]], "relaxed_in": "r²SCAN", "starting_structure": "a calculated one from the Alexandria database"}, "ground_state": {"method": "r²SCAN", "program": "dft", "energy_above_hull_meV_per_atom": 39, "magnetic_order": "ferromagnetic"}, "notes_on_the_results": {"notes": ["In this calculation it is a metal.", "All of one atom's couplings add up to: Ni1 +333, Ni2 +272, Rh1 +183, Rh2 +348 meV. The model fades them out between 12 and 24 Å, and each sum is of the faded ones, though the chief couplings are given whole. Couplings that aren't listed change these sums markedly.", "In the model this order is stable against every small turn, so no spiral, canting or other order lies lower.", "Near its ordering temperature its more weakly coupled spins have lost most of their order, which loosens the ties among the rest. So that temperature is from a second Monte Carlo, on a larger sample that is shaped for the stiffness left there. It is only an estimate, and may be the temperature at which the order spreads across one of that sample's layers. Moments this small change their size as they turn, which the model leaves out, so the temperatures may be wrong by a factor of two or more.", "The magnons are from linear spin-wave theory without anisotropy, and the stiffness D of ħω = Dq² is 447 meV Å². That is an exchange stiffness A of 12 pJ/m. But the long waves depend too much on distant couplings for that to be given as a value. The higher magnons would be broadened by the electrons' spin flips. The model holds these small moments at a fixed size, so its magnons may be far off.", "The response is on a k-mesh of 1,323 points, with a smearing of 0.1 eV.", "A metal's distant couplings converge slowly. In our test on 142 metals of up to 16 atoms, by the force theorem, a k-mesh 1.5 times as fine, with the couplings faded out by 36 Å, changed the mean-field temperature by a median 1%. It changed those stiffnesses and magnon speeds that we would give as values by a median 3%, and one in ten by over 14%, and it reversed the order's stability against small turns in 9 of the metals.", "The remaining notes are on the crystal's structure and ground state.", "Another structure of this formula, one from Alexandria in space group Cm, lies 8 meV per atom below the crystal.", "The ground state leaves out spin–orbit coupling, which is strong on Rh, and can change or remove the moments, and with them the order and any gap."]}, "run_times": {"this_property": ["r²SCAN single point (7 atoms, 160 k-points, spin-polarised, light settings): 9 s on 4 vCPUs (Intel Xeon).", "r²SCAN single point with exchange couplings (7 atoms, 1,323 k-points, spin-polarised): 30 min on 16 vCPUs (Intel Xeon).", "UppASD, classical Heisenberg Monte Carlo temperature scan with the model's ground state and spin waves (7 spins and 16,068 couplings per cell, supercells of some thousands of spins): 22 min on 4 vCPUs (AMD EPYC).", "UppASD, classical Heisenberg Monte Carlo temperature scan on a larger sample (a supercell of some tens of thousands of spins): 72 min on 16 vCPUs (AMD EPYC).", "Together these used 29 vCPU-hours."]}}